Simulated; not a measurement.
{"film": "amorphous In–Ga–Zn oxide (In:Ga:Zn = 2:1:1)", "defect": "an oxygen vacancy", "series": "Oxygen vacancies in amorphous In–Ga–Zn oxide (In:Ga:Zn = 2:1:1), from site to site", "method": "Plane-wave PAW DFT in our DFT code, at the one k-point (¼, ¼, ¼) and at the film's own fixed lattice. r²SCAN found the structures, with the middle of a smooth cutoff at 330 eV in the searches and then at 540 eV. HSE06, DD-PBE0 and HISS are single points at those structures, at 510 eV. DD-PBE0 has 1/ε∞ = 0.267 of exact exchange, by the film's calculated ε∞, and HISS is a double range-separated hybrid. An even number of electrons was relaxed without spin, and then tested for a lower magnetic state in r²SCAN, but in the hybrids only at saddles with a narrow gap. \"HSE06, relaxed\" is no single point, but has each structure converged again in HSE06. At each charge DFT relaxed starting structures about the site, and for a full shell that stayed there a learned potential proposed more. The lowest form at the site was taken, which needn't be the lowest in the cell. Where hops were searched, it then settled, step by step, into any lower minimum that it reaches with its electrons kept, either over less than 0.2 eV or, if that minimum is no hop away, by a way no higher than its lowest hop. Values are for the settled form unless they say otherwise. A vacancy lies at that O site of the perfect film which is left over when all O are matched to those by the least movement, so it can move while trapped electrons stay on some of the same metals. An ionised one often settles at another site, and its main level then includes that move. Annealing, which wasn't done, would let an ionised one find lower sites and the glass close up further about it, and so raise its levels. A formation energy has the Fermi level at the conduction edge, counts O from ½O₂ and H from ½H₂ at rest, and has Kumagai and Oba's correction for a charge's images. A level (q/q′) is the Fermi level at which those charges tie. Levels are counted from the same method's conduction edge in the perfect cell, with its atoms at rest, so a negative one is in the gap and a positive one in the band. That edge is at Γ, from a 2×2×2 mesh. Electrons that spread over more than a quarter of the atoms are the band's, and give no value. Atoms' shares and charges, lengths and harmonic wavenumbers are r²SCAN's. A free energy adds the ideal gas and three modes for each atom that comes or goes, and no other change in the film's vibrations or edges. To see whether the glass itself had relaxed, each full shell's form was undone, with any missing O put back in the best of up to 25 holes. A form one hop away wasn't, and may include such a gain. It's the end of one of the lowest few hops, and others may end lower. In, Ga and Zn count as bonded to O within 2.65, 2.35 and 2.5 Å, and to H within 2.45, 2.2 and 2.25. A bond to O is broken or made if it passes that by 0.15 Å on both sides. Coordinates are in Å from the O, the vacant site, the H or the middle of two H.", "film's_making": "The film is modelled by 8 cubic, periodic and stoichiometric cells of 171 atoms, with no surface and no hydrogen of their own. A learned potential cooled each from a melt, at 10 K/ps from 1,900 to 700 K, at no pressure. r²SCAN relaxed the cells to zero pressure, though a cube keeps a shear stress of about 1 GPa, and aged them: it put a vacancy (neutral, and +2) or a proton at each O, or a hydride beside each metal atom, relaxed, undid that and relaxed again, and kept any form that was over 0.04 eV lower with no O–O or metal–metal bond. A wider search can still find lower ones. A sputtered or ALD film isn't made so, and its structure may differ.", "known_errors": "At 34 sites r²SCAN's search was repeated with twice the effort and another seed. Of their 60 forms, 49 kept their energy within 0.05 eV. Seven came out lower, by up to 0.4 eV (about 30% of r²SCAN's gap), and four higher, by up to 0.75. Forms in five compositions were relaxed again in cells eight times as large, in r²SCAN at the lower cutoff and with no new search. Some bare vacancies then gave their electrons to the band, and fell by 0.4 to 1.5 eV (30% of r²SCAN's gap or more), so the small cell can hold forms that a film wouldn't. They were all three neutral ones whose filled level lay within 0.3 eV of the conduction edge, three of 13 from there to 0.7, and seven of nine at +1 within 0.6, but none of 13 deeper forms. With electrons kept at the defect, 39 levels moved by 0.05 eV (root mean square; 4% of that gap), and 81 formation energies by 0.06, but 20 others, in which more than five atoms move over 0.5 Å, by 0.18 (15%). At the same structures, 16 r²SCAN levels differed in VASP by 0.04 eV, and 40 formation energies by 0.07 (root mean squares; 3 and 5% of the gap). From each method's conduction edge, 29 levels lay on average 0.57 eV higher in r²SCAN than in the RPA with G₀W₀'s edge, and 0.40 higher in HSE06 (19 and 14% of G₀W₀'s gap). DD-PBE0's and HISS's differed from the RPA's by 2 and 5% of it (root mean squares), though their gaps are 17% wider. Where the ionised vacancy barely stays at its site, how far it settles depends on the search. ", "lab_check": "We found no measured thermodynamic level or formation energy of this defect in an amorphous film, so those and their trends with composition are unchecked. In crystalline ZnO, each method makes the vacancy deep, with no stable +1 charge, as is observed. Its filled level's depth there was 32% (1.0 eV) less than its absorption peak's energy in HSE06, which misses our bar of 0.8 eV, and 9 to 11% less in DD-PBE0 and HISS. With no bar set, 53 neutral vacancies' filled levels in amorphous InGaZnO₄ were compared with the mean optical depths of states in two sorts of transistor, which were put down to vacancies only by comparison with DFT. On average HSE06's were 17 and 31% too shallow, DD-PBE0's 36 and 13% too deep, and HISS's within 15%. HSE06's gap of amorphous InGaZnO₄ is 21% under measured ones, and DD-PBE0's and HISS's are 8 to 9% over.", "cell": {"atoms": "In36 Ga18 Zn18 O99", "side_Å": 13.01, "film's_density_g/cm³": 6.1}, "site": "cell 2, site 84 (In2GaZn), an O that was chosen at random, apart from its cell's others, but its defect then led to a lower form of the cell, in which it needn't be a typical one", "that_O_in_the_perfect_film": {"its_metals_(and_how_many_O_each_has)": "Zn at 1.98 Å (5 O), Ga at 2.03 Å (5 O), In at 2.24 Å (6 O), In at 2.26 Å (6 O)", "Bader_charge_e": -1.3, "electron's_potential_energy_over_the_mean_at_O_eV": 0.31, "atoms_within_3.5_Å_xyz": "O 0.00 0.00 0.00; Zn 1.80 -0.72 0.43; Ga -0.45 0.01 -1.98; In -0.95 -2.02 0.13; In -0.70 2.09 0.51; O -1.68 1.23 -1.30; O -0.22 -1.90 -1.90; O 0.72 -2.19 1.49; O 2.71 0.80 -0.73; O 0.96 0.75 -2.90; O -2.53 1.55 1.41; O 2.59 0.29 2.01; O -2.95 -1.50 -0.57; O 0.86 3.27 -0.66; O -1.97 -2.04 2.01; O 2.65 -1.98 -1.13"}, "cell's_gap_eV": {"r²SCAN": 1.15, "HSE06": 2.25, "DD-PBE0": 3.11, "HISS": 3.16, "HSE06, relaxed": 2.32}, "calculated_static_permittivity_in_the_correction": 13.8, "charges": [{"charge": "+2", "starting_structures": "25, of which 2 went to another place or bonding", "film's_change": {"furthest_move": "O by 0.52 Å", "move_over_0.5_Å": "1 O", "bonds_broken": "1 Zn–O"}, "formation_energy_eV": {"r²SCAN": 2.14, "HSE06": 2.31, "DD-PBE0": 3.07, "HISS": 3.31, "HSE06, relaxed": 2.38}, "of_which_the_images'_correction_in_r²SCAN_eV": 0.4, "a_lower_form_one_hop_away": {"hop": "the vacancy moves", "barrier_in_r²SCAN_eV": 0.55, "formation_energy_eV": {"r²SCAN": 1.72, "HSE06": 1.82, "DD-PBE0": 2.57, "HISS": 2.72, "HSE06, relaxed": 1.87}}}, {"charge": "+1", "starting_structures": "4, of which 3 gave electrons to the conduction band", "trapped_electrons": {"of_the_highest_filled_level": "In with 4 O has 29% (and gains 0.44 e), In with 5 O has 7% (and gains 0.14 e)", "closest_of_those_metals": "In–In at 3.06 Å, against 3.43 in the perfect film"}, "film's_change": {"furthest_move": "O by 1.37 Å", "move_over_0.5_Å": "3 O, 1 Ga, 3 Zn and 1 In", "bonds_broken": "1 In–O, 1 Ga–O and 3 Zn–O", "bonds_made": "1 In–O, 1 Ga–O and 6 Zn–O"}, "trapped_electrons'_Kohn–Sham_level_eV": {"r²SCAN": -0.62, "HSE06": -1.15, "DD-PBE0": -1.93, "HISS": -1.7, "HSE06, relaxed": -1.12}, "formation_energy_eV": {"r²SCAN": 3.31, "HSE06": 3.4, "DD-PBE0": 3.81, "HISS": 4.23, "HSE06, relaxed": 3.43}, "of_which_the_images'_correction_in_r²SCAN_eV": 0.15}, {"charge": "0", "starting_structures": "34, of which 24 gave electrons to the conduction band", "trapped_electrons": {"of_the_highest_filled_level": "In with 4 O has 26% (and gains 0.76 e), In with 5 O has 9% (and gains 0.27 e)", "closest_of_those_metals": "In–In at 2.82 Å, against 3.43 in the perfect film"}, "film's_change": {"furthest_move": "O by 1.43 Å", "move_over_0.5_Å": "4 O, 1 Ga, 3 Zn and 1 In", "bonds_broken": "2 In–O, 1 Ga–O and 3 Zn–O", "bonds_made": "1 In–O, 1 Ga–O and 6 Zn–O"}, "trapped_electrons'_Kohn–Sham_level_eV": {"r²SCAN": -0.42, "HSE06": -0.92, "DD-PBE0": -1.67, "HISS": -1.36, "HSE06, relaxed": -1.02}}], "level_(+2/0)_from_the_conduction_edge_eV": {"r²SCAN": 0.5, "HSE06": 0.36, "DD-PBE0": 0.0, "HISS": 0.12, "HSE06, relaxed": 0.32}, "that_level_with_the_lower_forms_one_hop_away_eV": {"r²SCAN": 0.71, "HSE06": 0.6, "DD-PBE0": 0.25, "HSE06, relaxed": 0.57}, "levels_with_every_charge_at_the_chosen_site_eV": {"(+2/+1)": {"r²SCAN": 1.17, "HSE06": 1.09, "DD-PBE0": 0.74, "HISS": 0.92, "HSE06, relaxed": 1.04}}, "notes": ["Adding this defect and undoing it lowered the cell by 0.39 eV in r²SCAN, so the search began again from the lower cell, in which the chosen O may have moved, and all values are counted from that.", "At charge 0, the film doesn't go back once the defect is undone, but in r²SCAN stays 0.16 eV over where it began."], "note_on_the_runs": "A run of rough relaxations has up to four, with the time of all and the steps of the longest.", "run_times": ["rough r²SCAN relaxations of a search, in our DFT code, 116 runs (170 to 171 atoms): 37 to 914 s each on 8 vCPUs (AMD EPYC, Intel Xeon).", "relaxations with a learned potential, and not DFT, 8 runs (170 atoms): 5 to 9 s each on one shared H100.", "r²SCAN relaxation and single point, in our DFT code, 9 runs (170 to 171 atoms): 119 to 442 s each on 8 vCPUs (AMD EPYC, Intel Xeon).", "rough r²SCAN relaxations of a search, in our DFT code, 10 runs (170 to 171 atoms): 176 to 2,509 s each on 4 vCPUs (AMD EPYC, Intel Xeon).", "single points in HSE06, DD-PBE0, HISS, with the search for lower states, in our DFT code, 2 runs (170 to 171 atoms): 51 to 59 s each on one H200.", "HSE06 relaxation and single point, in our DFT code, 2 runs (170 to 171 atoms): 20 to 21 s each on one H200.", "single points in HSE06, DD-PBE0, HISS, with the search for lower states, in our DFT code, 2 runs (170 atoms): 42 to 109 s each on one H100.", "HSE06 relaxation and single point, in our DFT code, 2 runs (170 atoms): 24 to 48 s each on one H100.", "the molecule O₂ in each method, in our DFT code (2 atoms): 291 s on 8 vCPUs (AMD EPYC).", "r²SCAN force constants by finite differences, in our DFT code (171 atoms): 268 s on 8 vCPUs (AMD EPYC).", "single points in r²SCAN, HSE06, DD-PBE0, HISS, with the search for lower states, in our DFT code (171 atoms): 124 s on one H200.", "single points in HSE06, with the search for lower states, in our DFT code (171 atoms): 40 s on one H200."]}